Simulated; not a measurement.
{"formula": "LuPd2Ge", "space_group": "Pnma", "property": "plasma frequency and Fermi velocity", "method": {"name": "r²SCAN", "program": "The DFT code and BoltzTraP2 26.3.1", "known_error": "In our tests on 28 metals, its plasma frequencies missed the measured ones by 13% in the median and were mostly too high, most of all in the magnets Fe and FeSn, at 1.7 and 2.6 times the measured."}, "notes": ["BoltzTraP2 interpolated the bands from 882 irreducible k-points. The sums over the Fermi surface are at 300 K, without spin–orbit coupling. The plasma frequency is Drude's, unscreened. All electrons are taken to have one mean free path λ, which isn't calculated. Correlations that make electrons heavier are left out."], "structure": {"cell": {"a": 7.202, "b": 7.093, "c": 5.512}, "sites": [["Lu", "4c", 0.0262, 0.25, 0.1444], ["Pd", "8d", 0.1849, 0.0512, 0.5854], ["Ge", "4c", 0.3806, 0.25, 0.8582]], "relaxed_in": "r²SCAN", "starting_structure": "a calculated one from the Materials Project"}, "values": {"plasma_frequency_eV": 2.54, "rms_fermi_velocity_1e5_m_per_s": 4.01, "resistivity_times_mean_free_path_1e-16_ohm_m2": 32.5, "lowest_plasma_frequency_eV": 2.18, "highest_plasma_frequency_eV": 3.12, "resistivity_times_mean_free_path_along_best_axis_1e-16_ohm_m2": 21.9, "resistivity_times_mean_free_path_along_worst_axis_1e-16_ohm_m2": 43.0}, "ground_state": {"method": "r²SCAN", "program": "dft", "energy_above_hull_meV_per_atom": 0, "magnetic_order": "none"}, "notes_on_the_results": {"notes": ["The plasma frequency is 3.12 eV along b, 2.22 along c and 2.18 along a, with a root mean square of 2.54. On their own k-mesh, these sums have 0.27 states per eV and atom at the Fermi level.", "The resistivity times λ is 21.9 × 10⁻¹⁶ Ω m² along b, 42.4 along a and 43.0 along c, with a harmonic mean of 32.5."]}, "run_times": {"this_property": ["r²SCAN single point with band energies, 8 runs (16 atoms, 160 k-points): from 17 s (bands at 60 k-points) to 60 s (bands at 320 k-points) on 16 vCPUs (AMD EPYC), summing to 5.8 min.", "BoltzTraP2, band interpolation and Boltzmann transport, 4 runs (16 atoms): from 2 s (8 bands, 140 irreducible k-points) to 7 s (10 bands, 882 irreducible k-points) on 4 vCPUs (AMD EPYC), summing to 15 s.", "Together these used 93 vCPU-minutes."]}}